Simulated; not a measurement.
{"formula": "RbCeMnS3", "space_group": "Cmcm", "property": "band gap", "method": {"name": "HSE06, without phonons or spin–orbit coupling", "program": "dft", "known_error": "In our tests on 44 magnetic insulators of 3d metals, HSE06 missed the measured gap, mostly an edge of absorption, by 0.7 eV on average, and was usually too wide."}, "notes": ["Whether the gap is direct is judged in the zone of the magnetic cell, which is twice as large as the crystal's primitive cell and folds its bands.", "Excitations within a partly filled d shell can absorb light far below this gap.", "The remaining notes are on the crystal's structure and ground state.", "r²SCAN leaves the 4f electron of trivalent Ce at the Fermi level, which can make an insulator a metal. A partly filled 4f shell has several states in r²SCAN, and a calculation can end in one that is up to 0.1 eV per atom above the lowest.", "r²SCAN+rVV10 can choose the wrong magnetic order, or give one to a crystal that really has none."], "values": {"band_gap_eV": 3.07, "gap_type": "indirect", "least_direct_gap_eV": 3.12}, "structure": {"cell": {"a": 4.171, "b": 14.301, "c": 11.089}, "sites": [["Rb", "4c", 0, 0.2592, 0.25], ["Ce", "4a", 0, 0, 0], ["Mn", "4c", 0, 0.5371, 0.25], ["S", "4c", 0, 0.9455, 0.25], ["S", "8f", 0, 0.3758, 0.5699]], "relaxed_in": "r²SCAN+rVV10", "starting_structure": "a calculated one from the Alexandria database"}, "ground_state": {"method": "r²SCAN+rVV10", "program": "dft", "energy_above_hull_meV_per_atom": 31, "band_gap_eV": 0.69, "magnetic_order": "antiferromagnetic"}, "run_times": {"this_property": ["HSE06 single point with band energies (24 atoms, 12 k-points, bands at 7 k-points, spin-polarised): 24 min on 32 vCPUs (Intel Xeon)."]}}